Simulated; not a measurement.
{"formula": "Sr2HgNpO6", "space_group": "C2/m", "property": "relaxed structure and formation energy", "method": {"name": "r²SCAN", "program": "dft", "known_error": "On compounds of Pa to Cm in our tests, with or without rVV10, it missed over 50 measured formation enthalpies by 0.07 to 0.08 eV per atom and 147 volumes by 2.2% on average."}, "notes": ["A learned potential took the relaxation's first steps, and DFT finished it. No distortion of lower symmetry was looked for, except any that an order of spins or orbitals brings, so the crystal may be unstable against one.", "The values with spin–orbit coupling rest on a further run, with no atom moved and the spins started along c. All the others leave it out. With Pa to Cm we haven't tested the coupling's effect on the formation energy against measurement, and it can differ much between functionals and between programs.", "The hull is built from a list of measured and predicted phases of these elements, in the same method. Most of those were relaxed by a learned potential and then loosely by DFT, which in a few left the potential's cell as it was.", "In our tests the cohesive energies of Th to Cm missed by up to 1 eV per atom.", "A label such as O1 counts that element's sites, in the structure's order.", "Our list of phases has no other structure of this formula, so none was compared.", "A partly filled 5f shell has several states in r²SCAN, and a calculation can end in one that is up to 0.1 eV per atom above the lowest, with another gap and another ranking of the magnetic orders.", "The moments on neptunium are the spins alone, without the orbital moment, which opposes the spin and is usually as large or larger. The real moments on neptunium, and their order, may be quite different, or they may vanish.", "Neptunium has no stable isotope, so this crystal is radioactive.", "Its gap is called direct or indirect in the zone of the magnetic cell, which is twice as large as the crystal's primitive cell and folds its bands. r²SCAN puts the filled 5f levels of neptunium too high and the empty ones too low, so the real gap may be much wider than r²SCAN's, as it was by 1.5 to 2 eV in our tests of three dioxides.", "With spin–orbit coupling a gap in r²SCAN is usually too narrow, so it needn't be nearer the real one than the gap without.", "r²SCAN can choose the wrong magnetic order, or give one to a crystal that really has none."], "structure": {"cell": {"a": 10.585, "b": 5.91, "c": 5.987, "beta": 124.13}, "sites": [["Sr", "4i", 0.2507, 0, 0.7255], ["Hg", "2a", 0, 0, 0], ["Np", "2d", 0, 0.5, 0.5], ["O", "4i", 0.2851, 0, 0.1711], ["O", "8j", 0.067, 0.2571, 0.3322]], "relaxed_in": "r²SCAN", "before_relaxation": {"source": "a calculated one from the Alexandria database", "space_group": "C2/m", "cell": {"a": 10.777, "b": 5.978, "c": 6.007, "beta": 123.5}, "sites": [["Sr", "4i", 0.2503, 0, 0.7209], ["Hg", "2a", 0, 0, 0], ["Np", "2d", 0, 0.5, 0.5], ["O", "4i", 0.2915, 0, 0.172], ["O", "8j", 0.07, 0.2578, 0.3358]]}}, "values": {"formation_energy_eV_per_atom": -2.646, "energy_above_hull_meV_per_atom": 62, "cohesive_energy_eV_per_atom": 5.19, "band_gap_eV": 1.7, "gap_is_direct": true, "least_direct_gap_eV": 1.7, "density_g_per_cm3": 7.59, "volume_Å3_per_atom": 15.5, "magnetic_order": "antiferromagnetic", "kind_of_order_is_decided_in_this_method": true, "net_moment_μB_per_formula_unit": 0.0, "formation_energy_with_spin_orbit_eV_per_atom": -2.672, "band_gap_with_spin_orbit_eV": 1.55, "dimensions_of_bonding": 3, "is_polar": false, "nearest_neighbours_Å": {"Np–O": 2.01, "Hg–O": 2.28, "Sr–O": 2.48}, "neighbours": {"Sr": "7 O (5 at 2.48 to 2.58 and 2 at 3.09 Å) [5 more O at 3.53 to 3.58 Å]", "Hg": "6 O (4 at 2.28 and 2 at 2.59 Å)", "Np": "6 O (2 at 2.01 and 4 at 2.09 Å) [NpO₆ octahedron, angles 87 to 93°]", "O1": "1 Np at 2.01 Å, 3 Sr (1 at 2.48 and 2 at 3.09 Å) and 1 Hg at 2.59 Å", "O2": "1 Np at 2.09 Å, 1 Hg at 2.28 Å and 2 Sr at 2.55 and 2.58 Å"}, "shortest_distances_of_other_pairs_Å": {"Sr–Np": 3.58, "Sr–Hg": 3.6, "Sr–Sr": 4.0}, "lowest_mixture_of_other_formulas": [{"formula": "Sr2NpO5", "space_group": "P2_1/c", "share_of_atoms": 0.8, "formation_energy_eV_per_atom": -3.284, "structure_is_by_analogy": true}, {"formula": "HgO", "space_group": "Pnma", "share_of_atoms": 0.2, "formation_energy_eV_per_atom": -0.403, "structure_is_from": "the Materials Project"}], "energy_above_that_mixture_meV_per_atom": 62}, "notes_on_the_results": {"notes": ["Through its 7 O, Sr shares edges with 4 Sr, 3 Hg and 3 Np, and corners with 2 Sr, 1 Hg and 1 Np. Through its 6 O, Hg shares edges with 6 Sr, and corners with 2 Sr and 6 Np. Through its 6 O, Np shares edges with 6 Sr, and corners with 2 Sr and 6 Hg.", "The formation energy is relative to fcc Sr (ferromagnetic in r²SCAN, unlike the real metal; the moments lower that metal by about 8 meV per Sr atom), solid Hg, α-Np and O₂ molecules."]}, "run_times": {"relaxation_and_ground_state": ["The learned potential PET-OMat, first guess at the structure, which DFT may not use (10 atoms): 9 s on 4 vCPUs (AMD EPYC).", "r²SCAN single point, 8 runs: from 6 s (10 atoms, 48 k-points, light settings) to 35 s (10 atoms, 4×4×4 k-mesh, spin-polarised) on 4 vCPUs (Intel Xeon), summing to 3.0 min.", "r²SCAN single point, 11 runs (spin-polarised): from 10 s (20 atoms, 24 k-points, light settings) to 2.0 min (20 atoms, 150 k-points) on 16 vCPUs, summing to 6.5 min.", "r²SCAN relaxation (10 atoms, 4×4×4 k-mesh, spin-polarised, 10 steps): 78 s on 16 vCPUs (Intel Xeon).", "r²SCAN single point with band energies, 4 runs (20 atoms, spin-polarised): from 28 s (24 k-points, bands at 11 k-points) to 2.5 min (150 k-points, bands at 48 k-points) on 16 vCPUs, summing to 6.0 min.", "r²SCAN+SOC single point with band energies, 2 runs (20 atoms, 24 k-points): 2.7 min (bands at 11 k-points) and 18 min (with a search for the band edges over many further k-points) on 16 vCPUs (Intel Xeon).", "Together these used 9.5 vCPU-hours."]}}